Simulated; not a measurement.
{"formula": "Ti8CrSb2", "space_group": "Immm", "property": "Bader charges", "method": {"name": "r²SCAN, with Bader's analysis of the density", "program": "our DFT code", "known_error": "In our tests on over 100 crystals, our DFT code's and VASP's mean charges of an element differed by 0.01 e in the median, and by about 0.3 e at most, in perchlorates, where our DFT code's match a calculation with all the electrons."}, "notes": ["Sites are numbered by element in the order of the structure's list, and are given only where an element's atoms differ by 0.05 e or more.", "A Bader charge is not an oxidation state: in a salt it's usually smaller, and in an alloy it also counts how the atoms share the space.", "Our own script averages the atoms' charges, and gives any maximum of the density on a bond between two like atoms of a non-metal or metalloid to those atoms.", "Electrons between the atoms, as in an electride, count as an atom's unless the density has a maximum there.", "The values leave out spin–orbit coupling.", "The remaining notes are on the crystal's structure and ground state.", "r²SCAN puts the magnetic metals Cr, Fe and Co too low in energy beside many of their compounds, so one that has been made can seem unstable, most of all where that element is among its competing phases.", "r²SCAN can give a metal moments that are too large, or that the real one lacks, and can choose the wrong order."], "structure": {"cell": {"a": 4.695, "b": 6.166, "c": 13.2}, "sites": [["Ti", "4g", 0, 0.2526, 0], ["Ti", "4i", 0, 0, 0.1701], ["Ti", "8l", 0, 0.239, 0.3712], ["Cr", "2b", 0, 0.5, 0.5], ["Sb", "4j", 0.5, 0, 0.3131]], "relaxed_in": "r²SCAN", "starting_structure": "a calculated one from the Alexandria database"}, "values": {"mean_charges_e": {"Ti": 0.67, "Cr": -1.61, "Sb": -1.88}, "charges_of_unlike_sites_e": {"Ti1": 0.65, "Ti2": 0.72, "Ti3": 0.66}, "mean_basin_volumes_Å3": {"Ti": 13.8, "Cr": 20.3, "Sb": 30.1}}, "ground_state": {"method": "r²SCAN", "program": "our DFT code", "energy_above_hull_meV_per_atom": 85, "magnetic_order": "antiferromagnetic"}, "run_times": {"this_property": ["Our DFT code, r²SCAN single point with Bader charges (22 atoms, 240 k-points, spin-polarised): 3.1 min on 16 vCPUs (AMD EPYC)."]}}